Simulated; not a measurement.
{"formula": "C11H13ClN2O2", "space_group": "P2_1", "property": "orbital make-up of the electronic states", "method": {"name": "r²SCAN+rVV10, with Löwdin's projections of the states", "program": "our DFT code", "known_error": "In our tests on 61 crystals, our DFT code and VASP agreed within 0.05 eV on a centre and 1 point on a share nine times in ten, but another choice of orbitals often changes a share by 10 to 60% of itself, and typically moves a centre by 0.1 eV, or by 0.3 for an early metal's d and 0.7 for a metal's p."}, "notes": ["Our DFT code projects the states on free atoms' orbitals, made orthogonal by Löwdin's method, and our own script averages over energy, so counts and shares are approximate.", "A shell's centre is the mean energy of the middle 80% of its filled states, over all its element's atoms, and its marks are the means around their 10% and 90% points. Its count includes its share of the bonds, so a formally empty shell has one too.", "Energies are from the valence-band top, and states are counted down to −12 eV. A shell may have gaps between its marks, so its centre is a mean and needn't be a level. Weight in a distant band can pull a mark far out, and the centre too.", "The shares of the highest filled and the lowest empty state are means over any states that are degenerate with them. Those within 0.3 eV can differ, since a flatter band nearby can outweigh that state.", "The rest of the states lies in shells that aren't named, such as most elements' outer s, or in no orbital, as between the atoms.", "The remaining notes are on the crystal's structure and ground state.", "In a crystal of molecules, the gap in r²SCAN+rVV10 was typically 35 to 45% narrower than by G₀W₀ in our tests."], "caution": "Some of these results are doubtful; see the notes after them.", "structure": {"cell": {"a": 7.394, "b": 5.247, "c": 14.329, "beta": 99.12}, "sites": [["C", "2a", 0.0016, 0, 0.3384], ["C", "2a", 0.0213, 0.7832, 0.3986], ["C", "2a", 0.1562, 0.1463, 0.3293], ["C", "2a", 0.188, 0.5172, 0.7023], ["C", "2a", 0.1899, 0.7095, 0.4492], ["C", "2a", 0.2738, 0.3148, 0.6666], ["C", "2a", 0.2721, 0.7167, 0.7703], ["C", "2a", 0.3089, 0.6305, 0.8737], ["C", "2a", 0.3237, 0.0728, 0.3791], ["C", "2a", 0.3408, 0.8577, 0.4383], ["C", "2a", 0.4406, 0.4081, 0.89], ["H", "2a", 0.0415, 0.7051, 0.8927], ["H", "2a", 0.079, 0.3917, 0.8775], ["H", "2a", 0.1545, 0.532, 0.9799], ["H", "2a", 0.1463, 0.312, 0.2837], ["H", "2a", 0.1787, 0.0233, 0.5677], ["H", "2a", 0.1825, 0.8834, 0.7663], ["H", "2a", 0.2031, 0.5415, 0.4938], ["H", "2a", 0.323, 0.8082, 0.1365], ["H", "2a", 0.3692, 0.7897, 0.917], ["H", "2a", 0.4035, 0.7816, 0.7535], ["H", "2a", 0.4163, 0.2605, 0.6793], ["H", "2a", 0.4451, 0.1823, 0.372], ["H", "2a", 0.4746, 0.8054, 0.4758], ["O", "2a", 0.4092, 0.2148, 0.9313], ["O", "2a", 0.4101, 0.9544, 0.1467], ["N", "2a", 0.1361, 0.5588, 0.9072], ["N", "2a", 0.1487, 0.1752, 0.6062], ["Cl", "2a", 0.111, 0.5607, 0.1247]], "relaxed_in": "r²SCAN+rVV10", "starting_structure": "a measured one from the Crystallography Open Database"}, "values": {"filled_shells": {"C 2p": {"electrons_per_atom": 2.7, "centre_eV": -5.13, "lower_mark_eV": -9.4, "upper_mark_eV": -1.1}, "H 1s": {"electrons_per_atom": 0.6, "centre_eV": -6.55, "lower_mark_eV": -10.1, "upper_mark_eV": -3.5}, "O 2p": {"electrons_per_atom": 4.6, "centre_eV": -4.66, "lower_mark_eV": -8.8, "upper_mark_eV": -1.8}, "N 2p": {"electrons_per_atom": 3.7, "centre_eV": -7.38, "lower_mark_eV": -10.1, "upper_mark_eV": -2.4}, "Cl 3p": {"electrons_per_atom": 5.7, "centre_eV": -1.88, "lower_mark_eV": -2.6, "upper_mark_eV": -1.6}}, "shares_within_0.3_eV_of_the_valence_band_top_percent": {"C 2p": 82, "N 2p": 15, "H 1s": 1, "the rest": 1}, "shares_within_0.3_eV_of_the_conduction_band_bottom_percent": {"C 2p": 89, "N 2p": 3, "O 2p": 1, "H 1s": 1, "the rest": 6}, "shares_of_the_highest_filled_state_percent": {"C 2p": 82, "N 2p": 15, "H 1s": 1, "the rest": 1}, "shares_of_the_lowest_empty_state_percent": {"C 2p": 89, "N 2p": 3, "O 2p": 1, "H 1s": 1, "the rest": 6}}, "ground_state": {"method": "r²SCAN+rVV10", "program": "our DFT code", "energy_above_hull_meV_per_atom": 155, "magnetic_order": "none"}, "notes_on_the_results": {"notes": ["What a shell has below the lowest energy that is counted, as in the 2s bands of N, O and F, is left out, so its count can be short. That limit may run through a band here, so the marks and centres of H 1s and N 2p may depend on it."]}, "run_times": {"this_property": ["Our DFT code, r²SCAN+rVV10 single point with density of states (58 atoms, 60 k-points, 352-point k-mesh for the density of states): 1.7 min on 16 vCPUs (AMD EPYC)."]}}